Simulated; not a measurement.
{"formula": "CrIr", "space_group": "Pnma", "property": "magnetic ground state among collinear orders", "method": {"name": "r²SCAN", "program": "dft", "known_error": "On metals of V to Ni other than oxides and halides in our tests, it told rightly whether a magnet has a net moment or is an antiferromagnet in 82 of 96, made strong magnets' net moments 14% too large on average, and gave moments to 13 of 22 that have no magnetic order. Its competing phases and elements may have used any of our builds. Put on one zero, their energies agreed within 0.13 meV per atom in nine of ten, but about one magnetic run in fifty ended in another state."}, "notes": ["The moments are spins alone, and a site's is that within a sphere whose radius is about 0.4 of its atom's shortest bond.", "The values with spin–orbit coupling rest on a further run, with no atom moved and the spins started along c. All the others leave it out.", "r²SCAN puts the magnetic metals Cr, Fe and Co too low in energy beside many of their compounds, so one that has been made can seem unstable, most of all where that element is among its competing phases.", "Plain r²SCAN's moments in the antiferromagnetic metals that we tested were about right where the measured ones are large, but 1 to 2 μB too high where those are about 2 μB or less. Plain r²SCAN also gives moments, small or large, to many metals that have no magnetic order."], "caution": "Some of these results are doubtful; see the notes after them.", "values": {"magnetic_order": "antiferromagnetic", "kind_of_order_is_decided_in_this_method": true, "net_moment_μB_per_formula_unit": 0.0, "site_moments_μB": {"Cr": [2.46, -2.46]}, "with_spin_orbit": {"sizes_of_spin_moments_μB": {"Cr": 2.44}}, "without_it_on_the_same_k_points": {"sizes_of_spin_moments_μB": {"Cr": 2.45}}, "list_of_orders": [{"order": "the ground state's order (spins opposed in 3/4 of the Cr–Cr pairs at 2.69 Å, half at 4.60 Å, all at 4.62 Å and none at 5.29 Å)", "energy_meV_per_magnetic_atom": -216}, {"order": "spins opposed in half of the Cr–Cr pairs at 2.69 Å, half at 4.60 Å, half at 4.62 Å and none at 5.29 Å", "energy_meV_per_magnetic_atom": -164}, {"order": "spins opposed in all of the Cr–Cr pairs at 2.69 Å, all at 4.60 Å, all at 4.62 Å and none at 5.29 Å", "energy_meV_per_magnetic_atom": -161}, {"order": "spins opposed in half of the Cr–Cr pairs at 2.69 Å, half at 4.60 Å, half at 4.62 Å and all at 5.29 Å", "energy_meV_per_magnetic_atom": -157}, {"order": "parallel spins (1.8 μB on Cr)", "energy_meV_per_magnetic_atom": 0}]}, "structure": {"cell": {"a": 4.734, "b": 4.294, "c": 5.334}, "sites": [["Cr", "4c", 0.0922, 0.25, 0.127], ["Ir", "4c", 0.0933, 0.25, 0.6338]], "relaxed_in": "r²SCAN", "starting_structure": "a calculated one from the Alexandria database"}, "ground_state": {"method": "r²SCAN", "program": "dft", "energy_above_hull_meV_per_atom": 80}, "notes_on_the_results": {"notes": ["By their coarse meshes of k-points, the list's energies can be several meV off.", "The crystal lies 80 meV per atom above another structure of this formula, one built by analogy with a form of WIr, in space group Pmma.", "Spins are opposed in half of the Cr–Cr pairs at 2.68 Å and in all at 2.71 Å.", "This is the lowest state found from 21 collinear starts. The list's distances and energies, per Cr, are from rougher runs with fewer k-points, on the structure relaxed from parallel spins. With the two compared states relaxed and with the full k-points, this state lies 232 meV per Cr below parallel spins. The list leaves out further states, from −142 up.", "In its magnetic order, a distortion shifts atoms by up to 0.01 Å, which is averaged out in the structure that is given."]}}